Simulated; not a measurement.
{"formula": "Nd2Ti4O11", "space_group": "C2/c", "property": "band gap under pressure", "method": {"name": "r²SCAN, from cells of slightly less and more volume with the shape and atoms relaxed, at 0 K", "program": "our DFT code", "known_error": "In our tests of r²SCAN on nine mostly stiff crystals without moments, the gap's dE/d ln V was on average 1.0 eV from the measured one and its dE/dP 7 meV per GPa, though a soft crystal's error per GPa can be many times that; none of those tests used our PAW files with 4f in the core."}, "notes": ["With 4f held in the core, the band edges are those of the other electrons, and the real crystal may have a 4f level between them.", "The remaining notes are on the crystal's structure and ground state.", "Nd is calculated as trivalent, with its 4f electrons held in the core, so their moment and levels are left out. Its PAW file is pslibrary's, regenerated with an added f projector that was set by agreement with VASP.", "The gap in r²SCAN is usually too narrow, but the 4f levels that are left out, above all Pr's and Tb's, can really lie inside a wide gap, and make the real one narrower still."], "caution": "Some of these results are doubtful; see the notes after them.", "values": {"gap_slope_with_pressure_meV_per_GPa": 10.7, "gap_slope_with_log_volume_eV": -1.59, "least_direct_gap_slope_with_log_volume_eV": null, "hydrostatic_bulk_modulus_GPa": 148}, "structure": {"cell": {"a": 13.6, "b": 5.09, "c": 12.752, "beta": 108.86}, "sites": [["Nd", "8f", 0.1978, 0.0056, 0.094], ["Ti", "8f", 0.0301, 0.4485, 0.9026], ["Ti", "8f", 0.1099, 0.057, 0.3097], ["O", "4e", 0, 0.3451, 0.25], ["O", "8f", 0.045, 0.1424, 0.6682], ["O", "8f", 0.0676, 0.351, 0.0558], ["O", "8f", 0.1384, 0.2792, 0.4386], ["O", "8f", 0.1578, 0.2293, 0.9033], ["O", "8f", 0.2189, 0.1642, 0.2774]], "relaxed_in": "r²SCAN", "starting_structure": "a calculated one from the Materials Project"}, "ground_state": {"method": "r²SCAN", "program": "our DFT code", "energy_above_hull_meV_per_atom": 0, "band_gap_eV": 3.66, "magnetic_order_without_4f_moments": "none"}, "notes_on_the_results": {"notes": ["With 2% less and more volume (steps of 0.02 in ln V), and the shape and atoms relaxed, the pressure changes by +3.11 and −2.81 GPa, which is a bulk modulus of 148 GPa. Each 1% of volume changes a by 0.58%, b by 0.18% and c by 0.29%, and the angles too.", "The r²SCAN gap changes by +32 meV when squeezed and by −32 meV when stretched, so dE/d ln V is −1.59 eV and dE/dP is 10.7 meV per GPa.", "The least direct gap changes by +16 meV when squeezed and by −47 meV when stretched. Those make no single slope. The squeezed side alone gives a dE/d ln V of −0.79 eV and the stretched side −2.34, and neither counts as a result."]}, "run_times": {"this_property": ["Our DFT code, r²SCAN relaxation in a fixed cell, 9 runs (34 atoms, 120 k-points): from 24 s (3 steps) to 1.8 min (6 steps) on 16 vCPUs, summing to 9.0 min.", "Our DFT code, r²SCAN single point with band energies, 3 runs (34 atoms, 30 k-points, bands at 28 k-points): 9 to 17 s each on 16 vCPUs, summing to 36 s.", "Together these used 2.6 vCPU-hours."]}}